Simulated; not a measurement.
{"property": "XPS core-level shifts at a defect", "host": "wurtzite AlN", "formula": "AlN", "space_group": "P6_3mc", "defect": "Sc on a site of Al next to Sc on a site of Al", "symbol": "Sc_Al–Sc_Al(0)", "charge": 0, "series": ["Core-level shifts of Sc in wurtzite AlN", "Core-level shifts of the host's atoms around a guest on a site of Al next to Sc on a site of Al in wurtzite AlN"], "method": "Every value is calculated by DFT, and not measured, in the plane-wave PAW program VASP 6.6.1. The cell has 160 sites, on a lattice from r²SCAN in our DFT code, with one mean-value k-point, a cutoff of 410 eV and the PAW files Al_GW, N and Sc_sv. The start is the lowest state of this charge in an earlier search of many sites, shapes and spins, in r²SCAN and HSE06. Its relaxation is in the meta-GGA r²SCAN, as a closed shell. That state's bonds, charges and core levels are used to choose at most three atoms, within 5.5 Å of the defect. On that structure, r²SCAN, the screened hybrid HSE06 and the GGA PBEsol give each one's binding energy as the difference of two total energies (ΔSCF), without and with a whole core hole. Its electron leaves the cell, the valence electrons relax, and the atoms and the other core electrons are held. The hole has no spin, and there is no spin–orbit coupling. Such an energy holds a constant of the PAW file, so only its shift is given, from a reference in the same supercell. Our own code aligns each cell with the perfect one by its far atoms' core levels, and takes out the potential of a charged defect's images, as Kumagai and Oba's point charges (Phys. Rev. B 89, 195205) in the crystal's calculated static permittivity. Bader charges are from critic2, with the smooth valence density summed in the whole density's basins, so they can differ from all-electron ones. The warm-ups start from neutral atoms' density, which in a charged cell draws a harmless warning from VASP's mixer (BRMIX).", "definitions": "A positive shift is to a higher binding energy. It's that between two peaks of one sample, with one Fermi level, in the limit of few defects. A defect that moves the Fermi level also moves all the peaks together, which isn't counted. A charged defect's own potential is counted, with no screening by free carriers or by a nearby defect of the other sign. The initial-state part is from the Kohn–Sham core level in the ground state, and the screening part is the rest, which is negative where the electrons screen the hole better than at the reference. The final state is the one that an SCF with a closed shell reached, and there are no satellites, widths or intensities. Few atoms lie beside a dilute defect, so a shift doesn't show that its peak could be seen. A small v is a vacancy.", "lab_check": "This method missed its lab check, whose mark was a mean miss of 25%. On 36 shifts of a host's atom with one or two known bonds changed, r²SCAN's mean miss was 0.63 eV, or 56% of the measured shifts' mean size (59% in HSE06 and 52% in PBEsol). Of the 34 that were measured at 0.3 eV or more, it gave 33 the right sign and 1 almost no shift, but it gave the smaller shift of Si–H in silicon the wrong sign. All are lines of O, C, Si, Ge or As, so no metal's line was checked, and none was measured at a lone defect in a bulk crystal. They are of the same bond at a surface, at an interface or in a film, where its strain, screening and charge differ. Our shift was too large in 13 of the 14 where our defect was charged (mostly O–H), and too small in 15 of the 22 where it was neutral. On 6 shifts between two forms of a guest, mostly in heavily doped or implanted samples, r²SCAN's mean miss was 2.55 eV (89%), with every sign right. Most of that miss is from two shifts in SiO₂ between forms of opposite charge, which it made about 2.5 times too large.", "known_error": "In our tests in r²SCAN, a cell about twice as large moved 35 shifts at 16 charged defects by a mean 0.02 eV (1.5% of their mean size) and at most 0.08, and 12 shifts at 6 neutral ones by a mean 0.04 eV (6%) and at most 0.15, at a deep defect in silicon. A cutoff of 600 eV with harder PAW files for the light elements moved 20 shifts by a mean 0.01 eV (0.7%). Like atoms' core levels in the perfect cells differ by up to 0.04 eV, and mostly by under 0.01, so a shift of under 0.1 eV means little. Searching 61 defects again, with three times the random moves, found a lower state at 7 of their 183 stable charges (4%).", "lines": [{"line": "Sc 2p", "atom": "Sc1", "which": "the defect's own Sc", "neighbours_in_r²SCAN": "5 N at 2.04 to 2.88 Å", "Bader_charge_in_r²SCAN_e": 1.84, "against": "the line of Sc_Al(0) in the same crystal", "shift_eV": {"r²SCAN": -0.07, "HSE06": -0.07, "PBEsol": -0.07}, "agreement_between_methods": "The three methods agree that it's within 0.1 eV of zero. They span 0.00 eV.", "parts_in_r²SCAN_eV": {"initial_state": -0.05, "screening": -0.02}, "alignment_and_images_included_in_r²SCAN_eV": 0.01, "reference_sites_in_r²SCAN": [{"neighbours": "4 N at 2.04 to 2.08 Å", "Bader_charge_e": 1.85}]}, {"line": "N 1s", "atom": "N3", "which": "the N whose bonds the defect changes most, or one of several such, which is on or near a site of its own, 2.0 Å from the nearest part of the defect", "neighbours_in_r²SCAN": "2 Al at 1.85 to 1.86 Å and 2 Sc at 2.03 to 2.06 Å", "Bader_charge_in_r²SCAN_e": -2.1, "against": "the line of N in the perfect crystal", "shift_eV": {"r²SCAN": -0.56, "HSE06": -0.55, "PBEsol": -0.5}, "agreement_between_methods": "The three methods agree on the sign. They span 0.06 eV, or 11% of their mean size.", "parts_in_r²SCAN_eV": {"initial_state": -0.25, "screening": -0.31}, "alignment_and_images_included_in_r²SCAN_eV": 0.02, "reference_sites_in_r²SCAN": [{"neighbours": "4 Al at 1.89 to 1.90 Å", "Bader_charge_e": -2.4}]}, {"line": "N 1s", "atom": "N10", "which": "of the N at and around the defect, the one with the largest initial-state shift, which is on or near a site of its own, 2.9 Å from the nearest part of the defect", "neighbours_in_r²SCAN": "4 Al at 1.91 to 1.94 Å and 1 Sc at 2.88 Å", "Bader_charge_in_r²SCAN_e": -2.4, "against": "the line of N in the perfect crystal", "shift_eV": {"r²SCAN": 0.29, "HSE06": 0.3, "PBEsol": 0.27}, "agreement_between_methods": "The three methods agree on the sign. They span 0.03 eV, or 10% of their mean size.", "parts_in_r²SCAN_eV": {"initial_state": 0.42, "screening": -0.13}, "alignment_and_images_included_in_r²SCAN_eV": 0.02, "reference_sites_in_r²SCAN": [{"neighbours": "4 Al at 1.89 to 1.90 Å", "Bader_charge_e": -2.4}]}], "structure_in_r²SCAN": {"shape": "One Sc lies on a 4-fold site of Al, with 5 N at 2.04 to 2.88 Å. One Sc lies on a 4-fold site of Al, with 4 N at 2.03 to 2.07 Å. Those two atoms are 3.17 Å apart.", "largest_force_eV_per_Å": 0.01, "triplet_above_the_closed_shell_at_this_structure_and_k_point_eV": 5.1, "nearest_and_most_shifted_atoms": {"columns": "atom, x, y and z (Å from the defect's middle), Bader charge (e), and initial-state shift (eV; Al 2p, N 1s and Sc 2p) from its own site in the perfect crystal, or for one of the defect's own atoms from its reference", "rows": ["Sc1 0.803 0.467 -1.284 +1.84 -0.05", "Sc2 -0.803 -0.467 1.284 +1.84 -0.02", "N3 0.900 0.521 0.773 -2.10 -0.25", "N4 2.486 -0.549 -1.816 -2.25 -0.28", "N5 0.773 2.435 -1.815 -2.25 -0.28", "N6 -2.484 0.530 0.683 -2.25 -0.24", "N7 -0.786 -2.424 0.681 -2.26 -0.24", "N8 -0.930 -0.540 -1.749 -2.26 -0.02", "N9 -0.788 -0.456 3.352 -2.26 -0.12", "N10 0.768 0.445 -4.161 -2.40 +0.42", "Al11 0.771 2.298 -3.683 +2.40 +0.01", "Al12 2.371 -0.483 -3.683 +2.40 +0.00", "Al13 -0.826 -0.477 -3.650 +2.40 +0.16", "Al14 -2.414 0.459 -1.190 +2.40 -0.11", "Al15 -0.813 -2.327 -1.191 +2.40 -0.10", "Al16 3.926 0.432 -1.163 +2.40 -0.08", "Al17 0.769 0.445 -6.104 +2.40 +0.24"]}, "references": {"Sc_Al(0)": "One Sc lies on a 4-fold site of Al, with 4 N at 2.04 to 2.08 Å."}, "primitive_cell_Å": ["3.1071 0.0000 0.0000", "-1.5536 2.6908 0.0000", "0.0000 0.0000 4.9789"], "supercell_matrix": [[-4, 0, 0], [1, -2, 2], [2, 5, 0]], "nearest_image_Å": 12.4}, "run_times": ["r²SCAN relaxation in VASP, with core levels and a triplet's single point, 2 runs (160 atoms): 415 to 825 s each on 16 vCPUs (AMD EPYC).", "r²SCAN relaxation of the perfect cell in VASP, with core levels (160 atoms): 205 s on 16 vCPUs (AMD EPYC).", "r²SCAN single point in VASP, and its Bader charges in critic2, 3 runs (160 atoms): 195 to 268 s each on 16 vCPUs (AMD EPYC, Intel Xeon).", "r²SCAN single points without a core hole and with each, in VASP, from a semilocal warm-up, 3 runs (160 atoms): 313 to 920 s each on 16 vCPUs (AMD EPYC, Intel Xeon).", "HSE06 single point without a core hole, in VASP, from a semilocal warm-up, 3 runs (160 atoms): 494 to 629 s each on 16 vCPUs (AMD EPYC, Intel Xeon).", "HSE06 single point with a core hole, in VASP, from a semilocal warm-up, 5 runs (160 atoms): 400 to 1,114 s each on 16 vCPUs (AMD EPYC, Intel Xeon).", "PBEsol single points without a core hole and with each, in VASP, from a semilocal warm-up, 3 runs (160 atoms): 100 to 545 s each on 16 vCPUs (AMD EPYC, Intel Xeon).", "PBEsol single point without a core hole, in VASP, from a semilocal warm-up (160 atoms): 59 s on 16 vCPUs (Intel Xeon)."]}